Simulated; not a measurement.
{"series": "Single impacts of Kr at 25 eV on Si(100), along the normal, aimed at point 1 of an evenly scattered sequence", "what_changes": "the surface's ending or coverage, and with it the atoms at the aim", "about": "These values are gathered from the members' own records, and the series may have further members that aren't given here. A pair of members is compared in the methods that have both. The methods disagree on it if two put it in opposite orders, each by more than any stated margin, and it's otherwise too close to tell if one is within that margin. Signs are counted likewise. A percentage is null where the mean size is within the margin. Agreement between methods doesn't show that they're right.", "quantities": [{"quantity": "the share of its energy that the projectile takes away, in %", "methods_and_checks": ["Each value is from one trajectory of a neutral atom into a slab at rest, by Born–Oppenheimer dynamics in VASP in the functional that is named. It hasn't been checked against measurements. The periodic cells are small, which can change what leaves and the damage. Such cells were tested against much larger ones with Ar, on a learned potential. Where either cell lost an atom off its top, both lost as many in about 70%. The counts of broken bonds differed by 28% of their mean. Bonds are judged by distance."], "members": [{"member": "Si(100)-(2×1), with one Br on each dimer atom", "note": "In r²SCAN: The Kr is reflected, and keeps 1.67 eV (6.7% of its energy). Nothing else leaves within 680 fs. No bond is left broken or new. Its own record lists a doubt.", "r²SCAN": 6.7}, {"member": "Si(100)-(2×1), with one Cl on each dimer atom", "note": "In r²SCAN: The Kr is reflected, and keeps 1.13 eV (4.5% of its energy). Nothing else leaves within 977 fs. No bond is left broken or new. Its own record lists a doubt.", "r²SCAN": 4.5}, {"member": "Si(100)-(2×1), with one F on each dimer atom", "note": "In r²SCAN: The Kr hasn't left by the end, when it's 2.1 Å beneath the host's top, with 0.5 eV of kinetic energy. Once relaxed it lies 2.5 Å beneath the host's top, 2.57 Å from the nearest Si. Nothing leaves within 663 fs. Once relaxed, atoms of the slab that have moved by over 1 Å: 3 Si (the deepest began 3.8 Å beneath the host's top). The furthest move is 1.46 Å. Bonds between its remaining atoms that are broken: 3 Si–Si. New ones: 2 Si–Si (2.34 to 2.46 Å)."}, {"member": "Si(100)-(2×1), with one H on each dimer atom", "note": "In r²SCAN: The Kr hasn't left by the end, when it's 1.5 Å beneath the host's top, with 0.3 eV of kinetic energy. Once relaxed it lies 3.2 Å above the host's top, 3.37 Å from the nearest H. Nothing leaves within 567 fs. Once relaxed, atoms of the slab that have moved by over 1 Å: 3 Si and 2 H (the deepest began 3.8 Å beneath the host's top). The furthest move is 4.21 Å. Bonds between its remaining atoms that are broken: 6 Si–Si. New ones: 8 Si–Si (2.22 to 2.68 Å). Its own record lists a doubt."}, {"member": "bare Si(100), with buckled dimers (p(2×2))", "note": "In r²SCAN: The Kr is reflected, and keeps 3.45 eV (13.8% of its energy). Nothing else leaves within 483 fs. Once relaxed, atoms of the slab that have moved by over 1 Å: 4 Si (the deepest began 3.0 Å beneath the host's top), of which 1 took a like atom's place. The furthest move is 2.02 Å. Bonds between its remaining atoms that are broken: 5 Si–Si. New ones: 9 Si–Si (2.31 to 2.56 Å). Its own record lists a doubt.", "r²SCAN": 13.8}, {"member": "bare Si(100), with buckled dimers (p(2×2)), after adding 10.2 Cl per nm²", "note": "In r²SCAN: The Kr is reflected, and keeps 2.03 eV (8.1% of its energy). Nothing else leaves within 589 fs. Once relaxed, atoms of the slab that have moved by over 1 Å: 1 Si and 6 Cl (the deepest began 3.0 Å beneath the host's top), of which 2 took a like atom's place (1 with no change of bonds, as when a group turns). The furthest move is 3.10 Å. Bonds between its remaining atoms that are broken: 3 Si–Cl and 2 Si–Si. New ones: 3 Si–Cl and 2 Si–Si (2.05 to 2.36 Å). Its own record lists a doubt.", "r²SCAN": 8.1}, {"member": "bare Si(100), with buckled dimers (p(2×2)), after adding 13.5 F per nm²", "note": "In r²SCAN: The Kr is reflected, and keeps 2.11 eV (8.4% of its energy). Nothing else leaves within 700 fs. Once relaxed, atoms of the slab that have moved by over 1 Å: 1 Si and 4 F (the deepest began 0.5 Å beneath the host's top). The furthest move is 3.11 Å. Bonds between its remaining atoms that are broken: 2 Si–Si and 1 Si–F. New ones: 1 Si–Si and 1 Si–F (1.63 to 2.28 Å). Its own record lists a doubt.", "r²SCAN": 8.4}]}, {"quantity": "the projectile's greatest depth beneath the top layer of Si atoms, in Å", "methods_and_checks": ["Each value is from one trajectory of a neutral atom into a slab at rest, by Born–Oppenheimer dynamics in VASP in the functional that is named. It hasn't been checked against measurements. That layer's height is the one above which the slab at rest has about one such atom per 30 Å²."], "members": [{"member": "Si(100)-(2×1), with one Br on each dimer atom", "note": "Its highest Si, which is bonded to 3 Si and 1 Br, lies 0.0 Å above that layer, and its highest atom of any kind 2.1 Å. Its own record lists a doubt.", "r²SCAN": -1.54}, {"member": "Si(100)-(2×1), with one Cl on each dimer atom", "note": "Its highest Si, which is bonded to 3 Si and 1 Cl, lies 0.0 Å above that layer, and its highest atom of any kind 1.9 Å. Its own record lists a doubt.", "r²SCAN": 3.69}, {"member": "Si(100)-(2×1), with one F on each dimer atom", "note": "Its highest Si, which is bonded to 3 Si and 1 F, lies 0.0 Å above that layer, and its highest atom of any kind 1.5 Å.", "r²SCAN": 3.93}, {"member": "Si(100)-(2×1), with one H on each dimer atom", "note": "Its highest Si, which is bonded to 3 Si and 1 H, lies 0.0 Å above that layer, and its highest atom of any kind 1.4 Å. Its own record lists a doubt.", "r²SCAN": 3.87}, {"member": "bare Si(100), with buckled dimers (p(2×2))", "note": "Its highest Si, which is bonded to 3 Si, lies 0.0 Å above that layer, and its highest atom of any kind 0.0 Å. Its own record lists a doubt.", "r²SCAN": 1.96}, {"member": "bare Si(100), with buckled dimers (p(2×2)), after adding 10.2 Cl per nm²", "note": "Its highest Si, which is bonded to 1 Si and 3 Cl, lies 2.8 Å above that layer, and its highest atom of any kind 3.8 Å. Its own record lists a doubt.", "r²SCAN": 0.75}, {"member": "bare Si(100), with buckled dimers (p(2×2)), after adding 13.5 F per nm²", "note": "Its highest Si, which is bonded to 2 Si and 2 F, lies 0.2 Å above that layer, and its highest atom of any kind 1.2 Å. Its own record lists a doubt.", "r²SCAN": 0.6}]}, {"quantity": "the greatest kinetic energy of any of the slab's atoms, in eV", "methods_and_checks": ["Each value is from one trajectory of a neutral atom into a slab at rest, by Born–Oppenheimer dynamics in VASP in the functional that is named. It hasn't been checked against measurements."], "members": [{"member": "Si(100)-(2×1), with one Br on each dimer atom", "note": "Its own record lists a doubt.", "r²SCAN": 13.57}, {"member": "Si(100)-(2×1), with one Cl on each dimer atom", "note": "Its own record lists a doubt.", "r²SCAN": 7.28}, {"member": "Si(100)-(2×1), with one F on each dimer atom", "r²SCAN": 2.43}, {"member": "Si(100)-(2×1), with one H on each dimer atom", "note": "Its own record lists a doubt.", "r²SCAN": 8.28}, {"member": "bare Si(100), with buckled dimers (p(2×2))", "note": "Its own record lists a doubt.", "r²SCAN": 2.81}, {"member": "bare Si(100), with buckled dimers (p(2×2)), after adding 10.2 Cl per nm²", "note": "Its own record lists a doubt.", "r²SCAN": 4.84}, {"member": "bare Si(100), with buckled dimers (p(2×2)), after adding 13.5 F per nm²", "note": "Its own record lists a doubt.", "r²SCAN": 7.23}]}, {"quantity": "the potential energy at the step with the greatest force on the projectile, in eV", "methods_and_checks": ["Single points in VASP on structures from one r²SCAN trajectory for each member, counted from the slab at rest and the projectile far away. All the methods share those structures, and what an impact leaves is partly chance, so their agreement doesn't make a jump between members a trend. No such energy has been checked against a measurement."], "members": [{"member": "Si(100)-(2×1), with one Br on each dimer atom", "note": "Its own record lists a doubt.", "r²SCAN": 10.75, "r²SCAN+rVV10": 10.6, "PBEsol": 9.97, "RPBE": 10.93}, {"member": "Si(100)-(2×1), with one Cl on each dimer atom", "note": "Its own record lists a doubt.", "r²SCAN": 11.9, "r²SCAN+rVV10": 11.64, "PBEsol": 10.81, "RPBE": 12.52}, {"member": "Si(100)-(2×1), with one F on each dimer atom", "r²SCAN": 10.27, "r²SCAN+rVV10": 10.01, "PBEsol": 9.16, "RPBE": 10.82}, {"member": "Si(100)-(2×1), with one H on each dimer atom", "note": "Its own record lists a doubt.", "r²SCAN": 11.13, "r²SCAN+rVV10": 10.9, "PBEsol": 10.17, "RPBE": 11.66}, {"member": "bare Si(100), with buckled dimers (p(2×2))", "note": "Its own record lists a doubt.", "r²SCAN": 7.63, "r²SCAN+rVV10": 7.43, "PBEsol": 6.82, "RPBE": 8.08}, {"member": "bare Si(100), with buckled dimers (p(2×2)), after adding 10.2 Cl per nm²", "note": "Its own record lists a doubt.", "r²SCAN": 4.69, "r²SCAN+rVV10": 4.52, "PBEsol": 4.24, "RPBE": 5.06}, {"member": "bare Si(100), with buckled dimers (p(2×2)), after adding 13.5 F per nm²", "note": "Its own record lists a doubt.", "r²SCAN": 6.53, "r²SCAN+rVV10": 6.41, "PBEsol": 6.28, "RPBE": 7.0, "HSE06": 6.51}], "agreement": {"margin": 0.2, "all methods": {"on_each_member's_sign": {"agree": 7, "disagree": 0}, "on_each_pair's_order": {"agree": 19, "disagree": 0, "too_close_to_tell": 2}}, "r²SCAN+rVV10 against r²SCAN": {"on_each_member's_sign": {"agree": 7, "disagree": 0}, "on_each_pair's_order": {"agree": 21, "disagree": 0}, "mean_difference": -0.199, "mean_absolute_difference_as_percent_of_the_mean_size": 2.2, "mean_absolute_difference_in_changes_between_members_as_percent_of_their_mean_size": 2.1}, "PBEsol against r²SCAN": {"on_each_member's_sign": {"agree": 7, "disagree": 0}, "on_each_pair's_order": {"agree": 20, "disagree": 0, "too_close_to_tell": 1}, "mean_difference": -0.779, "mean_absolute_difference_as_percent_of_the_mean_size": 8.7, "mean_absolute_difference_in_changes_between_members_as_percent_of_their_mean_size": 11.9}, "RPBE against r²SCAN": {"on_each_member's_sign": {"agree": 7, "disagree": 0}, "on_each_pair's_order": {"agree": 20, "disagree": 0, "too_close_to_tell": 1}, "mean_difference": 0.453, "mean_absolute_difference_as_percent_of_the_mean_size": 5.0, "mean_absolute_difference_in_changes_between_members_as_percent_of_their_mean_size": 5.2}}}, {"quantity": "the lasting energy of the relaxed slab and of all that left it, in eV", "methods_and_checks": ["Single points in VASP on structures from one r²SCAN trajectory for each member, counted from the slab at rest and the projectile far away. All the methods share those structures, and what an impact leaves is partly chance, so their agreement doesn't make a jump between members a trend. No such energy has been checked against a measurement. The periodic cells are small, which can change what leaves and the damage. Such cells were tested against much larger ones with Ar, on a learned potential. Where either cell lost an atom off its top, both lost as many in about 70%. The counts of broken bonds differed by 28% of their mean. Bonds are judged by distance."], "members": [{"member": "Si(100)-(2×1), with one Br on each dimer atom", "note": "No bond is left broken or new. Its own record lists a doubt."}, {"member": "Si(100)-(2×1), with one Cl on each dimer atom", "note": "No bond is left broken or new. Its own record lists a doubt."}, {"member": "Si(100)-(2×1), with one F on each dimer atom", "note": "One k-point couples the damage to its periodic images, so each method's value includes +0.30 eV, by which a shifted 2×2 mesh changes r²SCAN's on the same structures.", "r²SCAN": 6.63, "r²SCAN+rVV10": 6.42, "PBEsol": 5.56, "RPBE": 6.4}, {"member": "Si(100)-(2×1), with one H on each dimer atom", "note": "One k-point couples the damage to its periodic images, so each method's value includes +0.71 eV, by which a shifted 2×2 mesh changes r²SCAN's on the same structures. Its own record lists a doubt.", "r²SCAN": 10.01, "r²SCAN+rVV10": 9.89, "PBEsol": 8.64, "RPBE": 8.95}, {"member": "bare Si(100), with buckled dimers (p(2×2))", "note": "One k-point couples the damage to its periodic images, so each method's value includes +0.74 eV, by which a shifted 2×2 mesh changes r²SCAN's on the same structures. Its own record lists a doubt.", "r²SCAN": 2.16, "r²SCAN+rVV10": 2.09, "PBEsol": 1.49, "RPBE": 2.04}, {"member": "bare Si(100), with buckled dimers (p(2×2)), after adding 10.2 Cl per nm²", "note": "One k-point couples the damage to its periodic images, so each method's value includes +0.12 eV, by which a shifted 2×2 mesh changes r²SCAN's on the same structures. Its own record lists a doubt.", "r²SCAN": 3.05, "r²SCAN+rVV10": 3.01, "PBEsol": 2.84, "RPBE": 3.17}, {"member": "bare Si(100), with buckled dimers (p(2×2)), after adding 13.5 F per nm²", "note": "One k-point couples the damage to its periodic images, so each method's value includes -0.01 eV, by which a shifted 2×2 mesh changes r²SCAN's on the same structures. Its own record lists a doubt.", "r²SCAN": 1.71, "r²SCAN+rVV10": 1.75, "PBEsol": 1.79, "RPBE": 1.58}], "agreement": {"margin": 0.3, "all methods": {"on_each_member's_sign": {"agree": 5, "disagree": 0}, "on_each_pair's_order": {"agree": 9, "disagree": 0, "too_close_to_tell": 1}}, "r²SCAN+rVV10 against r²SCAN": {"on_each_member's_sign": {"agree": 5, "disagree": 0}, "on_each_pair's_order": {"agree": 10, "disagree": 0}, "mean_difference": -0.08, "mean_absolute_difference_as_percent_of_the_mean_size": 2.0, "mean_absolute_difference_in_changes_between_members_as_percent_of_their_mean_size": 2.8}, "PBEsol against r²SCAN": {"on_each_member's_sign": {"agree": 5, "disagree": 0}, "on_each_pair's_order": {"agree": 9, "disagree": 0, "too_close_to_tell": 1}, "mean_difference": -0.648, "mean_absolute_difference_as_percent_of_the_mean_size": 14.4, "mean_absolute_difference_in_changes_between_members_as_percent_of_their_mean_size": 17.8}, "RPBE against r²SCAN": {"on_each_member's_sign": {"agree": 5, "disagree": 0}, "on_each_pair's_order": {"agree": 10, "disagree": 0}, "mean_difference": -0.284, "mean_absolute_difference_as_percent_of_the_mean_size": 7.0, "mean_absolute_difference_in_changes_between_members_as_percent_of_their_mean_size": 11.7}}}]}